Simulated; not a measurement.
{"formula": "Ca2CeThP4", "space_group": "P2/m", "property": "electric field gradients and quadrupole couplings", "method": {"name": "r²SCAN+rVV10", "program": "dft", "known_error": "In our tests on 74 crystals, 83 quadrupole couplings of various elements lay typically 10% from the measured ones, and within 25% four times in five, though small ones can be far off."}, "notes": ["The gradients are for atoms at rest. Vzz is the tensor's principal value of largest size. A coupling is the size of eQVzz/h, for the isotope's tabulated quadrupole moment Q (Stone, IAEA, INDC(NDS)-0833, 2021). A site's number counts its element's sites in the structure's order.", "Spin–orbit coupling is left out, which can move the gradients at and beside Ce and Th. In our tests it moved some heavy elements' by next to nothing, and Bi's in Bi₂Se₃ by over half.", "We haven't compared a gradient at Th with measurement, so the known error doesn't cover it.", "The remaining notes are on the crystal's structure and ground state.", "r²SCAN leaves the 4f electron of trivalent Ce at the Fermi level, which can make an insulator a metal. A partly filled 4f shell has several states in r²SCAN, and a calculation can end in one that is up to 0.1 eV per atom above the lowest."], "caution": "Some of these results are doubtful; see the notes after them.", "structure": {"cell": {"a": 7.091, "b": 4.159, "c": 7.199, "beta": 109.8}, "sites": [["Ca", "1a", 0, 0, 0], ["Ca", "1f", 0, 0.5, 0.5], ["Ce", "1e", 0.5, 0.5, 0], ["Th", "1g", 0.5, 0, 0.5], ["P", "2m", 0.2653, 0, 0.7588], ["P", "2n", 0.2618, 0.5, 0.2504]], "relaxed_in": "r²SCAN+rVV10", "starting_structure": "a calculated one from the Alexandria database"}, "values": {"sites": {"Ca1": {"Vzz_1e21_V_per_m2": -0.47, "asymmetry": 0.31, "Vzz_axis": "at 54° to its shortest bond (to P)", "isotope": "43Ca", "quadrupole_coupling_size_MHz": 0.467, "highest_NQR_line_MHz": 0.099}, "Ca2": {"Vzz_1e21_V_per_m2": -0.47, "asymmetry": 0.32, "Vzz_axis": "at 52° to its shortest bond (to P)", "isotope": "43Ca", "quadrupole_coupling_size_MHz": 0.465, "highest_NQR_line_MHz": 0.099}, "Ce": {"Vzz_1e21_V_per_m2": null}, "Th": {"Vzz_1e21_V_per_m2": 9.92, "asymmetry": 0.07, "isotope": "229Th", "quadrupole_coupling_size_MHz": 746, "highest_NQR_line_MHz": 223}, "P1": {"Vzz_1e21_V_per_m2": -0.94, "asymmetry": 0.88}, "P2": {"Vzz_1e21_V_per_m2": 1.03, "asymmetry": 0.41}}}, "ground_state": {"method": "r²SCAN+rVV10", "program": "dft", "energy_above_hull_meV_per_atom": 2, "magnetic_order": "none"}, "notes_on_the_results": {"notes": ["In 10²¹ V/m², Vzz comes out as +4.7 (asymmetry 0.07) at Ce. That isn't given as a value, since the f shell may be partly filled, and this calculation can't be relied on for which of its orbitals are filled.", "Where the asymmetry is near 1, Vzz's sign and axis say little.", "The remaining notes are on the crystal's structure and ground state.", "At its size, the gap in r²SCAN+rVV10 is typically 20 to 40% too narrow, by our tests, and can be under half the real one.", "Its Ce comes out tetravalent, with no moment, which is doubtful in a compound without N, O, F or Cl: in our tests Ce was trivalent in all 30 such compounds that had a gap and a measured structure, though most of their formulas ask for that. So the real crystal, if it exists, may have moments on Ce, and then a narrower gap or none, whatever the method's usual error."]}, "run_times": {"this_property": ["r²SCAN+rVV10 single point with electric field gradients (8 atoms, 210 k-points): 65 s on 4 vCPUs (Intel Xeon)."]}}